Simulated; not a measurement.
{"formula": "Li6CoO4", "space_group": "P4_2/nmc", "property": "refractive index and optical absorption", "method": {"name": "r²SCAN+U by independent particles, moved to HSE06's gap, without excitons, local fields, phonons or spin–orbit coupling", "program": "dft", "known_error": "We have no test on magnets, and in our tests on 54 other crystals with direct gaps over 1.2 eV, it missed the refractive index measured below the gap by 3% on average."}, "notes": ["In a magnet one shift for all transitions is crude, and those within an ion's own shell, which colour many such crystals, are missing.", "The onsets share the error of HSE06's gap. In our tests on 44 magnetic insulators of 3d metals, HSE06 missed the measured gap, mostly an edge of absorption, by 0.7 eV on average, and was usually too wide.", "The remaining notes are on the crystal's structure and ground state.", "In our tests on oxides, the gap in r²SCAN with a U missed measured ones by 0.5 eV on average, and was about as often too wide as too narrow.", "r²SCAN+U can choose the wrong magnetic order, or give one to a crystal that really has none."], "caution": "The crystal's structure or ground state is in some doubt; see the notes after the results.", "structure": {"origin_choice": 2, "cell": {"a": 6.503, "c": 4.622}, "sites": [["Li", "4d", 0.25, 0.25, 0.2055], ["Li", "8f", 0.5318, 0.4682, 0.25], ["Co", "2a", 0.75, 0.25, 0.75], ["O", "8g", 0.25, 0.0142, 0.4666]], "relaxed_in": "r²SCAN+U (U = 2.3 eV on Co)", "starting_structure": "a calculated one from the Materials Project"}, "values": {"refractive_index_at_long_wavelengths": 1.71, "electronic_permittivity": 2.93, "refractive_index_at_589_nm": 1.74, "refractive_index_at_589_nm_by_polarisation": {"across c": 1.75, "along c": 1.72}, "birefringence_at_long_wavelengths": 0.023, "birefringence_at_589_nm": 0.025, "abbe_number": 36, "onset_of_direct_absorption_at_1_per_μm_eV": 4.6, "onset_above_band_gap_eV": 0.22, "onset_of_direct_absorption_at_10_per_μm_eV": 4.72, "direct_absorption_at_589_nm_per_μm": 0, "efficiency_of_an_ideal_solar_cell_0.5_μm_thick_by_direct_absorption_percent": 0.0}, "ground_state": {"method": "r²SCAN+U", "program": "dft", "energy_above_hull_meV_per_atom": 0, "magnetic_order": "antiferromagnetic"}, "notes_on_the_results": {"notes": ["Every transition is moved up by 0.93 eV, which makes the least direct gap 4.38 eV, as in HSE06. That is also its band gap.", "The transition across r²SCAN+U's least direct gap is forbidden or nearly so: its Kane energy 2|p|²/m is under 0.01 eV. The first transition at that point whose mean Kane energy is 1 eV or more lies 1.17 eV higher.", "Some polarisation reaches 1 per μm at 4.59 eV, and at 4.87 eV all of them do, a spread of 0.28 eV. By axis, it is first reached at 4.59 eV across c and 4.87 eV along c.", "Up to 11 eV, the mean ε₂, smoothed, has peaks of 0.57 at 4.8 eV, 0.60 at 5.2 eV, 2.8 at 6.8 eV and 3.3 at 9.1 eV.", "The remaining notes are on the crystal's structure and ground state.", "The lowest calculated mixture of competing phases rests on the fitted energy of Co, with which that metal's compounds are usually off by 0.1 eV for each of its atoms, and seldom by over 0.3. Alloys and other metal-rich compounds of Co are left out in r²SCAN+U, and one of them might lower the mixture."]}, "run_times": {"this_property": ["HSE06 single point with band energies (44 atoms, 16 k-points, bands at 2 k-points, spin-polarised): 62 s on 16 vCPUs (AMD EPYC).", "r²SCAN+U single point with independent-particle optics, 2 runs (44 atoms, 96 k-points, spin-polarised): 28 s (1 k-point for the optics, 80 empty bands) and 14 min (120 empty bands) on 16 vCPUs (AMD EPYC).", "Together these used 4.2 vCPU-hours."]}}